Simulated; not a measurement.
{"formula": "RbLi2PaBr8", "space_group": "C2/m", "property": "effective masses", "method": {"name": "r²SCAN+rVV10 without spin–orbit coupling or phonons, as the bare bands' conductivity masses, averaged over each edge's carriers at 300 K", "program": "The DFT code and BoltzTraP2 26.3.1"}, "notes": ["A carrier's mass is the harmonic mean over directions.", "The distance to the next band is the least at one k-point, among the states within 0.1 eV of the edge.", "A density-of-states mass gives the effective density of states at 300 K, and can lie under the conductivity mass where a band isn't parabolic.", "Values are capped at 50 mₑ. A heavier mass is only rough, and the interpolation's noise can make it far too light.", "In reality an actinide's 5f bands are much changed by spin–orbit coupling and by correlation, which are left out, so the figures for any edge that is made of them are only a rough guide.", "Coordinates of k are in the reciprocal axes of the conventional cell.", "The remaining notes are on the crystal's structure and ground state.", "Few compounds of Pa have been made, so a missing competing phase is likelier than usual.", "Where empty 5f levels set the gap, that in r²SCAN+rVV10 can be far narrower than a hybrid functional's, and we haven't tested it against measurement.", "With spin–orbit coupling a gap in r²SCAN+rVV10 is usually too narrow, so it needn't be nearer the real one than the gap without."], "caution": "Some of these results are doubtful; see the notes after them.", "structure": {"cell": {"a": 11.222, "b": 9.959, "c": 9.387, "beta": 122.12}, "sites": [["Rb", "2a", 0, 0, 0], ["Li", "4i", 0.4073, 0, 0.5727], ["Pa", "2c", 0, 0, 0.5], ["Br", "4i", 0.2796, 0, 0.7484], ["Br", "4i", 0.3368, 0, 0.2775], ["Br", "8j", 0.0535, 0.1917, 0.3381]], "relaxed_in": "r²SCAN+rVV10", "starting_structure": "a calculated one from the Alexandria database"}, "values": {"electron_mass_mₑ": "over 50", "electron_masses_by_direction_mₑ": {"along b": "over 50", "at 3° from [10−1]": "over 50", "at 15° from [101]": "over 50"}, "electron_mass_within_layers_mₑ": "over 50", "electron_density_of_states_mass_mₑ": 29, "effective_density_of_conduction_states_at_300_K_per_cm3": 3.9e+21, "conduction_bottom_at": "zone-boundary point k = (0, 0, 0.5)", "distance_to_the_next_conduction_band_eV": 0.23, "hole_mass_mₑ": 3.1, "hole_masses_by_direction_mₑ": {"along b": 2.1, "along a": 2.1, "normal to the ab plane": "over 50"}, "hole_mass_within_layers_mₑ": 4.2, "hole_density_of_states_mass_mₑ": 4.0, "effective_density_of_valence_states_at_300_K_per_cm3": 2e+20, "valence_top_at": "zone-boundary point k = (0, 0, 0.5)", "distance_to_the_next_valence_band_eV": 0.1}, "ground_state": {"method": "r²SCAN+rVV10", "program": "dft", "energy_above_hull_meV_per_atom": 97, "magnetic_order": "none"}, "notes_on_the_results": {"notes": ["Electrons, whose edge lies at the zone-boundary point k = (0, 0, 0.5): 1400 mₑ along b, 7600 at 3° from [10−1] and 23000 at 15° from [101], with a harmonic mean of 3300. Within the layers the mass runs from 7600 mₑ at 2° from [10−1] to 23000 at 14° from [101], with a harmonic mean of 11000. Their density-of-states mass, with all bands and valleys, is 29.0 mₑ. At the edge's own wavevector, the next band lies 0.26 eV higher. Among the states within 0.1 eV of the edge, that vertical distance falls to about 0.23 eV.", "Holes, whose edge lies at the zone-boundary point k = (0, 0, 0.5): 2.09 mₑ along b, 2.11 along a and 140 normal to the ab plane, with a harmonic mean of 3.12. Within the layers the mass runs from 2.11 mₑ along a to 140 normal to the ab plane, with a harmonic mean of 4.15, or 4.04 with the heavier counted as 50. Their density-of-states mass, with all bands and valleys, is 3.97 mₑ. At the edge's own wavevector, the next band lies 0.15 eV lower. Among the states within 0.1 eV of the edge, that vertical distance falls to about 0.10 eV.", "The gap of these bands, 1.39 eV, is well under HSE06's with spin–orbit coupling, 2.37, so their edges may be other states than the real ones, or have other shapes.", "The remaining notes are on the crystal's structure and ground state.", "The crystal's relaxation moved far from the starting structure."], "on_the_method": {"known_error": "We have no test on bands as narrow as its electrons' and holes', whose masses depend strongly on the functional, and whose real carriers often hop as small polarons."}}, "run_times": {"this_property": ["r²SCAN+rVV10 single point with band energies, 4 runs (12 atoms, 24 k-points): from 10 s (bands at 44 k-points) to 31 s (bands at 320 k-points) on 16 vCPUs (Intel Xeon), summing to 84 s.", "r²SCAN+rVV10 single point with band energies (12 atoms, 24 k-points, bands at 1 k-point): 12 s on 4 vCPUs (Intel Xeon).", "BoltzTraP2, band interpolation and Boltzmann transport (12 atoms, 7 bands, 196 irreducible k-points): 3 s on 4 vCPUs (AMD EPYC).", "Together these used 23 vCPU-minutes."]}}